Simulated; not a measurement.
{"formula": "Ni3Pt4Al", "space_group": "I4/mmm", "property": "magnetic ground state among collinear orders", "method": {"name": "r²SCAN", "program": "dft", "known_error": "On metals of V to Ni other than oxides and halides in our tests, it told rightly whether a magnet has a net moment or is an antiferromagnet in 82 of 96, made strong magnets' net moments 14% too large on average, and gave moments to 13 of 22 that have no magnetic order. Its competing phases and elements may have used any of our builds. Put on one zero, their energies agreed within 0.13 meV per atom in nine of ten, but about one magnetic run in fifty ended in another state."}, "notes": ["The moments are spins alone, and a site's is that within a sphere whose radius is about 0.4 of its atom's shortest bond.", "A label such as Ni1 counts that element's sites, in the structure's order.", "The values with spin–orbit coupling rest on a further run, with no atom moved and the spins started along c. All the others leave it out.", "Moments that are too large can reverse the polarisation's sign, as they do in iron.", "In our tests r²SCAN made most magnetic metals' net moments too large, a few by over half. A weak moment can be several times too large, and even a large one may not be real."], "caution": "Some of these results are doubtful; see the notes after them.", "structure": {"cell": {"a": 3.871, "c": 14.253}, "sites": [["Ni", "2a", 0, 0, 0], ["Ni", "4e", 0, 0, 0.2487], ["Pt", "8g", 0, 0.5, 0.1251], ["Al", "2b", 0, 0, 0.5]], "relaxed_in": "r²SCAN", "starting_structure": "a calculated one from the Alexandria database"}, "values": {"magnetic_order": "ferromagnetic", "kind_of_order_is_decided_in_this_method": true, "net_moment_μB_per_formula_unit": 3.3, "magnetisation_T": 0.36, "site_moments_μB": {"Ni1": 0.73, "Ni2": 0.95, "Pt": 0.24}, "spin_polarisation_at_fermi_level_percent": -58, "with_spin_orbit": {"sizes_of_spin_moments_μB": {"Ni": {"from": 0.69, "to": 0.93}, "Pt": 0.23}, "net_spin_moment_μB_per_formula_unit": 3.18}, "without_it_on_the_same_k_points": {"sizes_of_spin_moments_μB": {"Ni": {"from": 0.72, "to": 0.95}, "Pt": 0.23}, "net_spin_moment_μB_per_formula_unit": 3.27}, "list_of_orders": [{"order": "parallel spins", "energy_meV_per_magnetic_atom": 0}, {"order": "spins opposed in none of the Ni2–Ni2 pairs at 2.74 Å and half of the Ni1–Ni2 pairs at 3.54 Å", "energy_meV_per_magnetic_atom": 9.2}, {"order": "spins opposed in all of the Ni2–Ni2 pairs at 2.74 Å and half of the Ni1–Ni2 pairs at 3.54 Å", "energy_meV_per_magnetic_atom": 24}]}, "ground_state": {"method": "r²SCAN", "program": "dft", "energy_above_hull_meV_per_atom": 6}, "notes_on_the_results": {"notes": ["By their coarse meshes of k-points, the list's energies can be several meV off.", "The polarisation is averaged over about 0.1 eV, and is negative since it favours the minority spin.", "This is the lowest state found from 11 collinear starts. The list's distances and energies, per Ni, are from rougher runs with fewer k-points, on the structure relaxed from parallel spins. With the two compared states relaxed and with the full k-points, the best other state lies 6.8 meV per Ni higher. The list leaves out further states, from +30 up."]}}